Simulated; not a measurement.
{"material": "amorphous Zn₄₄In₃₀Ga₂₆ oxide", "nominal_atomic_percent": {"Ga": 11.4, "In": 13.16, "O": 56.14, "Zn": 19.3}, "how_its_cells_were_made": "The learned potential PET-MAD-S 1.6 cooled 6 melts of about 98 atoms (starting temperature 3100 to 3600 K) at 68 to 79 K/ps, with its pressure corrected to DFT's, to 45% of their starting temperature, and then to 300 K in a few ps. VASP, in r²SCAN+rVV10 without spin, then relaxed each glass's atoms and volume at 0 K. Springs kept the hot anions from pairing. So fast a quench leaves more disorder than a real glass has, and the composition may really crystallise or unmix.", "cell": "Number 1 of 6. One cell's values scatter about the glass's.", "atoms_in_the_cell": {"Ga": 11, "In": 13, "O": 55, "Zn": 19}, "structure": {"method": "A learned potential's quench, last relaxed in r²SCAN+rVV10 by our DFT code.", "cubic_cell_side_angstrom": 10.6, "positions_angstrom": {"Ga": [[6.29, 4.12, 6.02], [8.71, 6.46, 10.28], [5.42, 6.05, 0.31], [8.15, 6.98, 5.31], [2.44, 1.48, 9.53], [1.2, 2.53, 4.5], [4.48, 9.47, 9.08], [1.15, 9.94, 0.98], [2.25, 8.22, 7.24], [10.49, 7.74, 2.78], [4.31, 6.17, 7.68]], "In": [[2.61, 8.85, 3.92], [7.35, 8.07, 8.2], [7.37, 9.47, 3.85], [9.8, 1.41, 2.54], [10.02, 4.47, 2.13], [10.02, 9.77, 5.67], [10.35, 9.93, 8.97], [2.51, 0.63, 6.64], [6.52, 3.53, 2.89], [7.22, 0.94, 8.6], [10.38, 3.25, 9.74], [1.27, 6.09, 5.02], [2.87, 2.11, 1.93]], "O": [[6.93, 9.81, 1.83], [6.06, 4.29, 0.83], [5.81, 1.44, 10.1], [4.63, 5.2, 9.3], [3.45, 7.87, 8.59], [1.47, 1.17, 3.25], [6.3, 2.5, 7.24], [9.16, 6.91, 8.58], [1.46, 8.56, 2.14], [6.44, 7.69, 4.6], [8.36, 9.66, 9.43], [7.58, 5.41, 6.28], [0.62, 6.01, 2.85], [2.35, 6.42, 6.84], [2.66, 2.53, 7.9], [0.25, 2.83, 1.17], [5.38, 4.63, 4.25], [4.55, 4.57, 6.66], [10.0, 10.41, 1.24], [8.42, 8.5, 6.33], [8.81, 7.85, 3.64], [7.85, 2.2, 1.88], [1.73, 4.04, 5.52], [6.89, 6.92, 10.07], [2.61, 3.82, 3.08], [4.32, 8.89, 0.17], [2.41, 0.57, 0.59], [3.28, 9.28, 5.99], [9.85, 5.93, 5.5], [10.14, 3.13, 3.87], [3.13, 6.75, 3.98], [3.28, 0.13, 8.53], [6.17, 10.56, 5.19], [0.58, 1.29, 9.01], [9.2, 7.49, 1.16], [5.77, 6.9, 2.0], [5.64, 7.31, 7.15], [7.37, 3.01, 4.87], [8.52, 2.32, 9.46], [3.2, 2.94, 10.57], [8.95, 0.23, 4.18], [9.1, 4.76, 0.2], [1.15, 4.78, 9.28], [10.14, 3.74, 7.51], [4.29, 9.71, 3.24], [0.68, 8.31, 4.63], [5.01, 1.93, 2.54], [0.83, 9.39, 7.25], [5.99, 9.8, 8.08], [8.77, 0.57, 7.05], [3.39, 6.2, 0.77], [3.72, 1.88, 5.39], [0.7, 1.2, 5.82], [8.17, 5.02, 3.03], [1.06, 8.81, 10.1]], "Zn": [[7.66, 6.76, 2.37], [1.56, 4.18, 7.47], [7.54, 1.29, 5.66], [3.64, 3.88, 4.82], [8.46, 9.33, 0.74], [2.61, 5.63, 2.41], [5.06, 3.22, 10.07], [6.28, 0.99, 1.31], [2.67, 7.81, 10.5], [2.78, 4.82, 10.12], [9.34, 5.45, 7.4], [4.74, 0.8, 4.13], [10.1, 1.92, 7.2], [5.08, 6.52, 3.9], [7.66, 3.31, 0.2], [5.18, 8.81, 1.8], [8.91, 4.27, 4.88], [5.38, 8.96, 6.12], [4.43, 2.64, 7.3]]}}, "density": {"method": "The volume that VASP's r²SCAN+rVV10 gave after the learned potential's quench.", "known_error": "It was 4% from the measured density (root mean square) in 45 oxide glasses and dense films.", "g_per_cm3": 6.11}, "thermal_conductivity": {"method": "Calculated by the harmonic theory of Allen and Feldman, in r²SCAN+rVV10 without spin, by our plane-wave PAW DFT code. That relaxed the cell's atoms again at its volume, to 0.003 eV/Å, and found its force constants by perturbation theory, at 500 eV and Γ. They were interpolated to 4×4×4 wavevectors, with the long-ranged forces of the Born charges. A mode's diffusivity sums its couplings to the others by the heat flux, and we gave that sum's delta function a Gaussian's standard deviation of 1 meV, which is four spacings of the lower half of the modes. The modes have Bose–Einstein statistics, and the structure is frozen at every temperature. Anharmonicity, the long free paths of sound waves, any electrons' heat and a film's interfaces are left out.", "known_error": "It usually reads low, and it failed its check on films. For about 55 bulk oxide glasses at room temperature, it gave a median 0.8 of the measured value, and 0.65 to 1.1 for eight in ten. About a quarter of those were measured as diffusivities, which we multiplied by our own heat capacities. For 19 oxide and nitride films the median was 0.8 too, but that range was 0.5 to 1.6, and it predicted the changes between one laboratory's films no better than assuming none. In–Zn and In–Ga–Zn oxides read 0.45 to 0.75, and no oxide of Hf or Zr could be checked. Other temperatures are nearly unchecked, and the cold values can be much lower still, as Si₃N₄'s was at 100 K.", "at_300_k_w_per_m_k": 0.82, "along_x_y_and_z_at_300_k_w_per_m_k": [0.82, 0.799, 0.842], "by_temperature_w_per_m_k": {"100 K": 0.479, "150 K": 0.62, "200 K": 0.714, "250 K": 0.777, "300 K": 0.82, "400 K": 0.872, "500 K": 0.9, "600 K": 0.916}}, "dielectric_response": {"method": "Perturbation theory in r²SCAN+rVV10 by our DFT code, on a shifted 2×2×2 mesh, with the ions' part from the harmonic modes at Γ. One soft mode can dominate that part in a cell.", "known_error": "These weren't themselves checked against measurements. In 356 oxide cells both constants were a median 2% above those of a method in VASP, whose static constant erred by about 25% against measured oxides. That one was 1.6 to 1.8 times too high for five of nine films with much La or Zr, and only 0.4 to 0.6 of the four highest measured constants, those of Nb₂O₅, SrTa₂O₆, LaLuO₃ and a bismuth borate.", "electronic_dielectric_constant": 4.24, "static_dielectric_constant": 15.8, "mean_born_charges_e": {"Ga": 2.99, "In": 3.25, "O": -2.09, "Zn": 2.1}}, "run_times": ["r²SCAN+rVV10 relaxation, perturbation theory with a field and Allen–Feldman sums in our DFT code (98 atoms): 648 s on 16 vCPUs (AMD EPYC)."]}